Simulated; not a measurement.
{"formula": "Pa3Pu2O9", "space_group": "I-4m2", "property": "relaxed structure and formation energy", "method": {"name": "r²SCAN", "program": "dft", "known_error": "On compounds of Pa to Cm in our tests, with or without rVV10, it missed over 50 measured formation enthalpies by 0.07 to 0.08 eV per atom and 147 volumes by 2.2% on average."}, "notes": ["A learned potential took the relaxation's first steps, and DFT finished it. No distortion of lower symmetry was looked for, except any that an order of spins or orbitals brings, so the crystal may be unstable against one.", "The values with spin–orbit coupling rest on a further run, with no atom moved and the spins started along c. All the others leave it out. With Pa to Cm we haven't tested the coupling's effect on the formation energy against measurement, and it can differ much between functionals and between programs.", "The hull is built from a list of measured and predicted phases of these elements, in the same method. Most of those were relaxed by a learned potential and then loosely by DFT, which in a few left the potential's cell as it was.", "In our tests the cohesive energies of Th to Cm missed by up to 1 eV per atom.", "The density takes Pu's mass number as 244.", "The states at the Fermi level are averaged over about 0.1 eV.", "A label such as Pa1 counts that element's sites, in the structure's order.", "Our list of phases has no other structure of this formula, so none was compared.", "Few compounds of Pa have been made, so a missing competing phase is likelier than usual.", "A partly filled 5f shell has several states in r²SCAN, and a calculation can end in one that is up to 0.1 eV per atom above the lowest, with another gap and another ranking of the magnetic orders.", "The moments on protactinium and plutonium are the spins alone, without the orbital moment, which opposes the spin and is usually as large or larger. The real moments on protactinium and plutonium, and their order, may be quite different, or they may vanish. With five 5f electrons plutonium's real moment is about 1 μB at most, and with six it is zero, so a larger spin here doesn't mean a larger real moment.", "Protactinium and plutonium have no stable isotopes, so this crystal is radioactive.", "r²SCAN can give a metal moments that are too large, or that the real one lacks, and can choose the wrong order."], "caution": "Some of these results are doubtful; see the notes after them.", "structure": {"cell": {"a": 3.845, "c": 27.449}, "sites": [["Pa", "2a", 0, 0, 0], ["Pa", "4e", 0, 0, 0.3985], ["Pu", "4e", 0, 0, 0.1992], ["O", "2c", 0, 0.5, 0.25], ["O", "4f", 0, 0.5, 0.0484], ["O", "4f", 0, 0.5, 0.1447], ["O", "4f", 0, 0.5, 0.5502], ["O", "4f", 0, 0.5, 0.6481]], "relaxed_in": "r²SCAN", "before_relaxation": {"source": "a calculated one from the Alexandria database", "space_group": "I-4m2", "cell": {"a": 3.855, "c": 27.384}, "sites": [["Pa", "2a", 0, 0, 0], ["Pa", "4e", 0, 0, 0.3979], ["Pu", "4e", 0, 0, 0.1991], ["O", "2c", 0, 0.5, 0.25], ["O", "4f", 0, 0.5, 0.0483], ["O", "4f", 0, 0.5, 0.1453], ["O", "4f", 0, 0.5, 0.5506], ["O", "4f", 0, 0.5, 0.65]]}}, "values": {"formation_energy_eV_per_atom": -3.705, "energy_above_hull_meV_per_atom": 29, "cohesive_energy_eV_per_atom": 7.36, "band_gap_eV": 0.0, "states_at_fermi_level_per_eV_per_atom": 0.42, "unenhanced_sommerfeld_coefficient_mJ_per_K2_per_mol_of_atoms": 0.99, "density_g_per_cm3": 10.85, "volume_Å3_per_atom": 14.49, "magnetic_order": "ferromagnetic", "kind_of_order_is_decided_in_this_method": true, "net_moment_μB_per_formula_unit": 13.0, "formation_energy_with_spin_orbit_eV_per_atom": -3.707, "band_gap_with_spin_orbit_eV": 0.0, "states_at_fermi_level_with_spin_orbit_per_eV_per_atom": 0.73, "dimensions_of_bonding": 3, "is_polar": false, "nearest_neighbours_Å": {"Pa–O": 2.26, "Pu–O": 2.38}, "neighbours": {"Pa1 and Pa2": "8 O at 2.26 to 2.41 Å [PaO₈ cube]", "Pu": "6 O (4 at 2.38 and 2 at 2.43 Å)", "O1": "4 Pu at 2.38 Å", "O2 and O4": "4 Pa at 2.34 to 2.41 Å", "O3 and O5": "2 Pa at 2.26 to 2.31 Å and 2 Pu at 2.38 to 2.43 Å"}, "shortest_distances_of_other_pairs_Å": {"Pa–Pu": 3.82, "Pa–Pa": 3.84, "Pu–Pu": 3.84}, "lowest_mixture_of_other_formulas": [{"formula": "Pa3PuO8", "space_group": "Pm-3m", "share_of_atoms": 0.857, "formation_energy_eV_per_atom": -3.871, "structure_is_from": "Alexandria"}, {"formula": "PuO", "space_group": "R-3m", "share_of_atoms": 0.143, "formation_energy_eV_per_atom": -2.91, "structure_is_from": "the Materials Project"}], "energy_above_that_mixture_meV_per_atom": 29}, "notes_on_the_results": {"notes": ["Through its 8 O, Pa1 shares edges with 12 Pa. Through its 8 O, Pa2 shares edges with 8 Pa and 4 Pu. Through its 6 O, Pu shares edges with 4 Pa and 2 Pu, and corners with 6 Pu (Pu–O–Pu 108 to 110°).", "The formation energy is relative to tetragonal Pa, distorted δ-Pu (not its usual form, antiferromagnetic in r²SCAN, unlike the real metal) and O₂ molecules.", "r²SCAN puts the filled 5f levels of protactinium and plutonium too high and the empty ones too low, which can close a gap, and then makes its magnetic order unreliable. Such salts are usually insulators, so the real crystal may well have a gap.", "Spin–orbit coupling's change in the states at the Fermi level is so large that it may come from a sharp peak in the density of states, and is then unreliable."]}, "run_times": {"relaxation_and_ground_state": ["The learned potential PET-OMat, first guess at the structure, which DFT may not use (14 atoms): 6 s on 4 vCPUs (AMD EPYC).", "r²SCAN single point, 6 runs (14 atoms, spin-polarised): from 2.3 min (49 k-points) to 5.4 min (144 k-points, light settings) on 4 vCPUs (Intel Xeon), summing to 23 min.", "r²SCAN single point, 16 runs (spin-polarised): from 62 s (28 atoms, 100 k-points, light settings) to 66 min (28 atoms, 72 k-points, light settings) on 16 vCPUs, summing to 3.4 h.", "r²SCAN single point, 4 runs (56 atoms, 50 k-points, spin-polarised, light settings): 24 to 78 min each on 32 vCPUs (Intel Xeon), summing to 4.1 h.", "r²SCAN relaxation, 4 runs (spin-polarised): from 87 s (14 atoms, 200 k-points, 6 steps) to 32 min (28 atoms, 98 k-points, 8 steps) on 16 vCPUs, summing to 83 min.", "r²SCAN single point, with its SCF unconverged, 3 runs (56 atoms, 50 k-points, spin-polarised, light settings): 17 to 20 min each on 16 vCPUs (Intel Xeon), summing to 56 min.", "r²SCAN single point with band energies, 2 runs (14 atoms, 484 k-points, spin-polarised): 2.7 min (bands at 30 k-points) and 3.7 min (bands at 119 k-points) on 16 vCPUs (Intel Xeon).", "r²SCAN single point with density of states (14 atoms, 144 k-points, 1,152-point k-mesh for the density of states, spin-polarised): 88 s on 16 vCPUs (Intel Xeon).", "r²SCAN+SOC single point with density of states (14 atoms, 144 k-points, 1,152-point k-mesh for the density of states): 14 min on 16 vCPUs (Intel Xeon).", "Together these used 228 vCPU-hours."]}}